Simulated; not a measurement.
{"material": "amorphous SiO₂/largely crystalline HfO₂ with an oxide layer of 50% Ga and 50% Sc", "family": "dipole layers between amorphous silica and largely crystalline hafnia", "design": {"dopant": "Ga", "codopant": "Sc", "share": 50}, "added_cations_1e14_per_cm2": {"Ga": 3.63, "Sc": 3.63}, "method": "Learned potentials made this structure. NEP89 quenched the two films, and PET-MAD relaxed them, and then, with every mass set to 25 u, melted the middle of the stack at 5000 K, held it at 3200 K for 4.5 ps, cooled it to 1400 K in 9 ps and then to 100 K, and relaxed it. r²SCAN at 500 eV (PAW, Γ point, dipole correction) then relaxed it for up to 12 steps, towards 0.12 eV/Å. Atoms tagged 0 stayed where the potentials put them, and those tagged 2 moved as one body. The undoped stacks' and crystalline oxides' values were calculated beforehand in the DFT code, with the same PAW files. A threshold shift is the vacuum step of a blank, which is the same stack with a layer of HfO₂, less this stack's.", "check_against_measurements": "This method missed its check: for six elements, differences between mean shifts were 0.32 V off, where 0.25 was allowed and predicting no change gives 0.44. That supports a large change's direction, and not its size. The other quantities are unchecked. No measured shift was compared for Ga. Measured with Sc alone, in other stacks: −0.05 V for a whole film of its oxide, with fixed charge taken out (Adachi et al., ECS Transactions 11(4), 157, 2007).", "limits": "There is no silicon channel, gate metal or fixed charge, and the layer was put at the interface by hand. The potentials have no explicit long-range electrostatics. PET-MAD's energies favour large dipoles more than r²SCAN's do, so it probably exaggerates differences between layers. The slab's free faces can set its gap. The melt's height is fixed by an assumed volume for each oxide, which the added thickness mostly repeats.", "note": "This is one small glass. Its step scatters from glass to glass by 0.6 to 1.2 V, depending on the layer, so only the mean of many is a prediction. A state's shares are as the DFT code divides it among the atoms, and another division would give other shares.", "zero_of_the_shifts": "The blank only adds HfO₂ to HfO₂, which should shift nothing, yet its vacuum step lies 0.26 ± 0.05 V from that of the stack with no layer, for an unknown cause. So the zero of these shifts is unsure by about that much, and those from the blank were mostly more negative than the measured ones. This layer's mean shift is negative from the blank and positive from the stack with no layer, so the calculation doesn't show which way it moves a threshold.", "threshold_shift_of_all_cells_V": {"mean": -0.052, "standard_error": 0.061, "cells": 126, "mean_from_the_stack_with_no_layer": 0.207}, "r2SCAN": {"vacuum_step_hafnia_less_silica_eV": -2.532, "slab_gap_eV": 3.245, "highest_filled_state_shares": {"O": 0.95, "Si": 0.03, "Hf": 0.0, "Sc": 0.01, "Ga": 0.0}, "lowest_empty_state_shares": {"O": 0.41, "Si": 0.0, "Hf": 0.58, "Sc": 0.01, "Ga": 0.0}, "threshold_shift_V": 0.91, "largest_force_left_eV_per_angstrom": 0.072, "dopants": {"Ga": {"effective_coordination_number": 3.87, "oxygen_bond_angstrom": 1.839, "share_of_its_oxygens_on_Si": 0.53, "share_of_its_oxygens_on_Hf": 0.6}, "Sc": {"effective_coordination_number": 4.86, "oxygen_bond_angstrom": 2.077, "share_of_its_oxygens_on_Si": 0.56, "share_of_its_oxygens_on_Hf": 0.5}}, "Si_O_Si_bridges": 40, "oxygens_on_one_Si": 16, "O_O_bonds": 0}, "structure_from_the_learned_potentials": {"cell_angstrom": [10.5, 10.5, 29.0], "elements": "O Si O Si O O O Si Si Si Si O O O O O O O Si O O O O O O O O Si Si O O O Si Si Si Si O O O O O Si O Si Si O O Si O O O Si Si Si O O Si O O O O O O O O O O Si Si O O Si O O O O Hf O Hf O Hf O O O O O O O Hf O O O O Hf O Hf Hf Hf Hf Hf O O O O O O O O Hf Hf O O O O O O O O Hf Hf O O Hf O Hf O O Hf O Hf O Hf O O Hf O Hf O Hf Hf O Hf O O O Sc O O O O O Sc O Ga O Ga Sc Ga Ga O O O Sc O", "tags": "11100011011101111000110011011101001011001111000111100000000100000100000112211211111112122112122122112222121111211122211212222222211211212212112211111111111111111111", "positions_angstrom": [[6.042, 7.448, 12.387], [4.685, 0.092, 14.268], [6.174, 2.88, 9.648], [8.991, 2.382, 6.57], [5.299, 9.043, 7.469], [9.316, 6.219, 5.484], [2.734, 3.661, 12.596], [7.891, 0.843, 11.96], [4.609, 7.704, 8.052], [2.071, 3.165, 11.199], [5.859, 4.35, 10.293], [2.102, 10.43, 10.721], [9.418, 9.768, 7.832], [6.923, 1.731, 12.941], [7.097, 5.329, 9.967], [3.679, 6.283, 13.301], [4.417, 5.012, 9.815], [3.86, 3.095, 8.357], [1.38, 1.75, 6.929], [6.755, 5.609, 5.476], [3.96, 0.686, 12.884], [4.455, 7.744, 9.647], [10.026, 8.776, 5.483], [5.055, 3.831, 6.218], [1.918, 5.188, 15.081], [8.147, 1.454, 10.486], [8.08, 2.36, 7.924], [3.028, 6.337, 14.774], [0.133, 6.893, 10.844], [3.043, 8.814, 12.523], [10.437, 7.407, 7.682], [7.524, 5.747, 14.156], [5.292, 5.45, 6.15], [2.692, 6.386, 6.501], [2.715, 0.944, 9.622], [8.342, 5.941, 9.11], [5.796, 9.506, 13.998], [9.736, 5.788, 9.959], [0.071, 2.704, 6.842], [8.96, 0.892, 5.866], [0.669, 2.413, 11.51], [0.262, 1.584, 12.878], [1.728, 6.731, 10.813], [2.582, 10.293, 12.278], [9.948, 10.167, 6.333], [8.339, 5.241, 7.669], [8.464, 3.611, 5.651], [7.257, 1.744, 9.168], [7.224, 9.876, 11.802], [9.318, 0.873, 12.751], [2.103, 7.611, 15.293], [4.161, 2.634, 6.835], [5.199, 0.071, 7.984], [8.218, 5.172, 6.05], [0.951, 0.298, 6.331], [2.693, 2.35, 6.164], [10.4, 7.28, 6.051], [2.547, 5.174, 7.594], [3.906, 0.121, 8.962], [10.32, 8.383, 10.126], [8.208, 7.57, 8.951], [5.4, 6.366, 7.517], [3.919, 6.022, 5.467], [6.625, 0.3, 8.692], [1.715, 1.569, 8.492], [3.214, 2.119, 10.66], [4.995, 1.237, 6.858], [9.597, 8.398, 8.681], [3.162, 4.442, 8.922], [3.12, 7.67, 7.395], [1.366, 6.71, 5.649], [6.8, 8.762, 12.932], [0.719, 7.737, 17.872], [1.757, 9.678, 23.529], [1.758, 6.18, 23.533], [6.516, 3.003, 17.342], [4.473, 6.391, 17.784], [1.756, 2.677, 23.529], [9.362, 7.627, 19.375], [9.454, 4.59, 17.432], [4.216, 0.995, 19.257], [0.281, 6.221, 19.9], [5.231, 2.918, 19.83], [3.396, 8.234, 17.746], [4.102, 4.368, 17.747], [4.162, 4.43, 21.52], [8.647, 8.679, 17.88], [9.412, 4.435, 21.518], [2.908, 7.928, 23.105], [3.533, 10.08, 15.239], [0.307, 9.372, 19.89], [9.416, 7.928, 21.52], [2.727, 10.052, 19.476], [2.905, 0.928, 23.102], [6.683, 0.93, 21.716], [4.592, 2.963, 16.299], [0.322, 9.678, 22.0], [5.573, 6.179, 22.004], [2.084, 8.004, 19.374], [9.518, 10.12, 16.895], [9.409, 0.934, 21.517], [1.437, 4.43, 21.715], [9.448, 9.682, 23.468], [9.446, 2.682, 23.469], [8.201, 5.962, 19.456], [9.45, 6.18, 23.475], [5.4, 5.94, 19.728], [4.161, 1.346, 17.365], [9.667, 4.393, 19.345], [6.565, 4.503, 18.969], [6.687, 4.431, 21.714], [1.364, 0.413, 13.148], [2.59, 2.266, 19.426], [0.251, 9.123, 15.673], [4.158, 0.929, 21.519], [7.009, 6.179, 23.532], [4.199, 9.68, 23.477], [0.238, 2.764, 19.889], [8.052, 4.928, 15.985], [8.154, 0.93, 23.101], [6.145, 0.304, 19.165], [4.199, 6.177, 23.473], [8.158, 7.929, 23.104], [1.442, 7.929, 21.713], [2.905, 4.427, 23.103], [7.006, 2.682, 23.53], [6.689, 7.928, 21.715], [5.569, 2.681, 22.003], [7.008, 9.678, 23.53], [7.464, 1.495, 18.326], [6.501, 5.651, 17.269], [5.57, 9.678, 22.004], [9.574, 6.332, 15.369], [9.405, 0.871, 18.507], [0.32, 2.68, 22.0], [5.449, 1.409, 14.93], [8.156, 4.43, 23.103], [1.434, 0.929, 21.713], [0.938, 0.896, 19.292], [0.322, 6.18, 22.004], [8.21, 3.222, 15.171], [2.247, 9.382, 16.431], [4.164, 7.935, 21.522], [4.196, 2.679, 23.472], [1.936, 4.181, 9.953], [3.514, 7.307, 11.341], [7.921, 0.69, 16.291], [5.627, 4.228, 11.914], [3.177, 2.587, 14.971], [2.894, 6.162, 19.189], [8.02, 3.143, 19.457], [5.705, 5.701, 13.394], [8.135, 8.499, 13.798], [1.818, 3.574, 14.296], [5.346, 3.997, 14.594], [0.419, 7.245, 16.037], [4.691, 2.792, 13.172], [7.342, 1.732, 14.793], [8.911, 6.883, 13.666], [1.086, 0.301, 17.366], [0.302, 2.638, 14.093], [4.291, 6.366, 15.8], [3.374, 4.122, 19.658], [10.113, 6.773, 12.368]]}, "structure_after_r2SCAN": {"cell_angstrom": [10.5, 10.5, 29.0], "elements": "O Si O Si O O O Si Si Si Si O O O O O O O Si O O O O O O O O Si Si O O O Si Si Si Si O O O O O Si O Si Si O O Si O O O Si Si Si O O Si O O O O O O O O O O Si Si O O Si O O O O Hf O Hf O Hf O O O O O O O Hf O O O O Hf O Hf Hf Hf Hf Hf O O O O O O O O Hf Hf O O O O O O O O Hf Hf O O Hf O Hf O O Hf O Hf O Hf O O Hf O Hf O Hf Hf O Hf O O O Sc O O O O O Sc O Ga O Ga Sc Ga Ga O O O Sc O", "tags": "11100011011101111000110011011101001011001111000111100000000100000100000112211211111112122112122122112222121111211122211212222222211211212212112211111111111111111111", "positions_angstrom": [[6.013, 7.382, 12.294], [4.677, 0.027, 14.148], [6.18, 2.859, 9.639], [8.991, 2.382, 6.57], [5.299, 9.043, 7.469], [9.316, 6.219, 5.484], [2.685, 3.634, 12.548], [7.894, 0.757, 11.857], [4.609, 7.704, 8.052], [2.026, 3.126, 11.158], [5.86, 4.335, 10.256], [2.069, 10.387, 10.67], [9.418, 9.768, 7.832], [6.867, 1.636, 12.774], [7.094, 5.323, 9.959], [3.633, 6.166, 13.157], [4.414, 5.019, 9.806], [3.86, 3.095, 8.357], [1.38, 1.75, 6.929], [6.755, 5.609, 5.476], [3.921, 0.628, 12.792], [4.486, 7.759, 9.64], [10.026, 8.776, 5.483], [5.055, 3.831, 6.218], [1.882, 5.137, 15.012], [8.208, 1.411, 10.422], [8.08, 2.36, 7.924], [3.01, 6.251, 14.63], [0.155, 6.877, 10.81], [3.031, 8.749, 12.477], [10.437, 7.407, 7.682], [7.51, 5.67, 14.029], [5.292, 5.45, 6.15], [2.692, 6.386, 6.501], [2.703, 0.922, 9.607], [8.342, 5.941, 9.11], [5.792, 9.45, 13.868], [9.728, 5.775, 9.962], [0.071, 2.704, 6.842], [8.96, 0.892, 5.866], [0.636, 2.352, 11.476], [0.24, 1.503, 12.834], [1.741, 6.692, 10.714], [2.551, 10.218, 12.216], [9.948, 10.167, 6.333], [8.339, 5.241, 7.669], [8.464, 3.611, 5.651], [7.266, 1.733, 9.149], [7.254, 9.781, 11.682], [9.283, 0.804, 12.724], [2.12, 7.547, 15.116], [4.161, 2.634, 6.835], [5.199, 0.071, 7.984], [8.218, 5.172, 6.05], [0.951, 0.298, 6.331], [2.693, 2.35, 6.164], [10.4, 7.28, 6.051], [2.547, 5.174, 7.594], [3.906, 0.121, 8.962], [10.318, 8.374, 10.128], [8.208, 7.57, 8.951], [5.4, 6.366, 7.517], [3.919, 6.022, 5.467], [6.625, 0.3, 8.692], [1.715, 1.569, 8.492], [3.193, 2.09, 10.656], [4.995, 1.237, 6.858], [9.597, 8.398, 8.681], [3.162, 4.442, 8.922], [3.12, 7.67, 7.395], [1.366, 6.71, 5.649], [6.795, 8.688, 12.82], [0.722, 7.601, 17.682], [1.745, 9.556, 23.32], [1.746, 6.058, 23.324], [6.6, 3.005, 17.128], [4.518, 6.317, 17.599], [1.744, 2.555, 23.321], [9.381, 7.523, 19.152], [9.412, 4.42, 17.247], [4.22, 0.876, 19.053], [0.295, 6.102, 19.695], [5.232, 2.804, 19.628], [3.396, 8.116, 17.56], [4.135, 4.296, 17.578], [4.15, 4.308, 21.311], [8.648, 8.567, 17.671], [9.4, 4.314, 21.31], [2.896, 7.807, 22.896], [3.548, 10.013, 15.14], [0.292, 9.244, 19.685], [9.404, 7.806, 21.311], [2.709, 9.938, 19.23], [2.893, 0.806, 22.893], [6.671, 0.809, 21.507], [4.632, 2.902, 16.146], [0.31, 9.556, 21.791], [5.561, 6.058, 21.795], [2.088, 7.86, 19.176], [9.483, 10.02, 16.671], [9.397, 0.812, 21.308], [1.425, 4.308, 21.506], [9.436, 9.56, 23.259], [9.434, 2.56, 23.261], [8.224, 5.842, 19.264], [9.438, 6.058, 23.266], [5.414, 5.85, 19.574], [4.242, 1.265, 17.189], [9.679, 4.267, 19.14], [6.597, 4.438, 18.803], [6.675, 4.309, 21.505], [1.329, 0.318, 13.096], [2.59, 2.151, 19.198], [0.227, 8.992, 15.496], [4.146, 0.807, 21.311], [6.997, 6.057, 23.324], [4.187, 9.559, 23.268], [0.233, 2.637, 19.681], [8.003, 4.761, 15.806], [8.142, 0.808, 22.892], [6.158, 0.204, 18.978], [4.187, 6.055, 23.264], [8.146, 7.807, 22.895], [1.43, 7.807, 21.505], [2.893, 4.305, 22.895], [6.994, 2.56, 23.322], [6.677, 7.806, 21.507], [5.557, 2.559, 21.794], [6.996, 9.556, 23.321], [7.461, 1.417, 18.126], [6.496, 5.616, 17.118], [5.558, 9.557, 21.796], [9.543, 6.21, 15.267], [9.369, 0.743, 18.317], [0.308, 2.558, 21.792], [5.444, 1.341, 14.794], [8.145, 4.308, 22.894], [1.422, 0.807, 21.504], [0.926, 0.778, 19.064], [0.31, 6.059, 21.795], [8.25, 3.109, 14.916], [2.229, 9.28, 16.262], [4.152, 7.813, 21.314], [4.184, 2.557, 23.263], [1.917, 4.146, 9.921], [3.519, 7.256, 11.272], [7.888, 0.61, 16.112], [5.604, 4.183, 11.864], [3.183, 2.558, 14.87], [2.922, 6.052, 19.015], [8.019, 3.032, 19.288], [5.674, 5.654, 13.326], [8.11, 8.416, 13.713], [1.788, 3.508, 14.232], [5.4, 3.909, 14.478], [0.433, 7.119, 15.843], [4.652, 2.733, 13.043], [7.33, 1.641, 14.597], [8.904, 6.809, 13.576], [1.042, 0.213, 17.144], [0.305, 2.523, 14.075], [4.311, 6.262, 15.609], [3.381, 4.005, 19.441], [10.191, 6.741, 12.357]]}, "run_times": ["melt and quench of 2 cells with the learned potential PET-MAD, 64 runs (164 atoms): 2,582 to 6,351 s each on 4 vCPUs (AMD EPYC, Intel Xeon).", "r²SCAN relaxation, 127 runs (164 atoms): 113 to 1,102 s each on 16 vCPUs (AMD EPYC, Intel Xeon).", "HSE06 single point, 4 runs (164 atoms): 692 to 893 s each on 16 vCPUs (AMD EPYC, Intel Xeon)."]}